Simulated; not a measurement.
{"formula": "Mg2Ir2B", "space_group": "Immm", "property": "electric field gradients and quadrupole couplings", "method": {"name": "r²SCAN", "program": "dft", "known_error": "These runs use's own PAW data, which differ from the ground state's."}, "notes": ["The gradients are for atoms at rest. Vzz is the tensor's principal value of largest size. A coupling is the size of eQVzz/h, for the isotope's tabulated quadrupole moment Q (Stone, IAEA, INDC(NDS)-0833, 2021).", "Spin–orbit coupling is left out, which can move the gradients at and beside Ir. In our tests it moved some heavy elements' by next to nothing, and Bi's in Bi₂Se₃ by over half."], "caution": "Some of these results are doubtful; see the notes after them.", "values": {"sites": {"Mg": {"Vzz_1e21_V_per_m2": -1.68, "asymmetry": 0.5, "isotope": "25Mg", "quadrupole_coupling_size_MHz": 8.07, "highest_NQR_line_MHz": 2.32}, "Ir": {"Vzz_1e21_V_per_m2": -31.2, "asymmetry": 0.58, "Vzz_axis": "along b", "isotope": "191Ir", "quadrupole_coupling_size_MHz": 616, "highest_NQR_line_MHz": 325}, "B": {"Vzz_1e21_V_per_m2": 2.38, "asymmetry": 0.23, "isotope": "11B", "quadrupole_coupling_size_MHz": 2.33, "highest_NQR_line_MHz": 1.18}}}, "structure": {"cell": {"a": 3.031, "b": 5.624, "c": 8.479}, "sites": [["Mg", "4i", 0, 0, 0.2843], ["Ir", "4g", 0, 0.2511, 0], ["B", "2b", 0, 0.5, 0.5]], "relaxed_in": "r²SCAN", "starting_structure": "a guess, made by putting other elements into another crystal's structure, and relaxing or resizing it with learned potentials"}, "ground_state": {"method": "r²SCAN", "program": "dft", "energy_above_hull_meV_per_atom": 0, "magnetic_order": "none"}, "notes_on_the_results": {"notes": ["By Löwdin's projections in the DFT code, Ir's d orbitals hold 8.29 electrons, and dxy + dx²−y² − (dxz + dyz)/2 − dz² is +0.20, with z along the axis of Vzz. These counts move charge from anions to cations, so they compare only between sites with like neighbours, and to about 0.03 electron. A positive imbalance makes Vzz more positive, but uneven p orbitals, which aren't counted, often outweigh it.", "The gradient at Ir is less sure than the known error says.", "At Mg and B, a coarser mesh of k-points may change the gradient by up to a quarter, or by 0.04 × 10²¹ V/m² where it is small."]}, "run_times": {"this_property": ["r²SCAN single point with electric field gradients (5 atoms, 5,400 k-points): 1.7 min on 4 vCPUs (Intel Xeon).", "r²SCAN single point with electric field gradients on a coarser k-mesh as a check (5 atoms, 2,700 k-points): 47 s on 4 vCPUs (Intel Xeon).", "r²SCAN single point (5 atoms, 1,296 k-points): 17 s on 4 vCPUs (AMD EPYC).", "Together these used 11 vCPU-minutes."]}}